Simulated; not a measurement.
{"formula": "MgNb4S8", "space_group": "P6_3/mmc", "property": "magnetic moments under pressure", "method": {"name": "r²SCAN, from cells of slightly less and more volume with the shape and atoms relaxed, at 0 K", "program": "dft", "known_error": "In our tests of r²SCAN on three strongly magnetic metals, the net moment's fall with pressure was within 12% of the measured one in two of them, but three times too small in YFe₂, and in 29 crystals whose d ln m/d ln V was 1 or more, another meta-GGA found no magnetic order in half, and typically differed by a factor of two in the rest."}, "caution": "The crystal's structure or ground state is in some doubt; see the notes after the results.", "values": {"log_moment_slope_with_log_volume": null, "hydrostatic_bulk_modulus_GPa": 59.3}, "structure": {"cell": {"a": 6.719, "c": 12.858}, "sites": [["Mg", "2a", 0, 0, 0], ["Nb", "2b", 0, 0, 0.25], ["Nb", "6h", 0.4935, 0.987, 0.25], ["S", "4f", "1/3", "2/3", 0.1265], ["S", "12k", 0.1679, 0.3358, 0.6297]], "relaxed_in": "r²SCAN", "starting_structure": "a guess, made by putting other elements into another crystal's structure, and relaxing or resizing it with learned potentials"}, "ground_state": {"method": "r²SCAN", "program": "dft", "energy_above_hull_meV_per_atom": 0, "magnetic_order": "ferromagnetic", "kind_of_order_is_decided_in_this_method": false}, "notes_on_the_results": {"notes": ["With 2% less and more volume (steps of 0.02 in ln V), and the shape and atoms relaxed, in the same magnetic order, the pressure changes by +1.25 and −1.12 GPa, which is a bulk modulus of 59.3 GPa. Each 1% of volume changes a by 0.18% and c by 0.63%.", "The moments are too weak for a slope, at 0.043 μB per atom. From the squeezed cell to the stretched one, the integral of the spin density's size is 0.034, 0.043 and 0.051 μB per atom.", "The remaining notes are on the crystal's structure and ground state.", "The magnetic order is undecided, since the lowest states are too close to rank with confidence. DFT often gives a metal weak moments that the real one lacks, so this one's may not be real."]}, "run_times": {"this_property": ["r²SCAN relaxation in a fixed cell, 5 runs (26 atoms, 256 k-points, spin-polarised): from 20 s (1 step) to 2.5 min (5 steps) on 16 vCPUs, summing to 7.0 min."]}}